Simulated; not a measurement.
{"formula": "HfRhBi", "space_group": "F-43m", "property": "Pockels effect", "method": {"name": "r²SCAN perturbation theory for χ⁽²⁾, the Raman tensors, the Born charges and the vibrations at Γ, in a clamped cell at 0 K and at low optical frequency", "program": "The DFT code, with our own scripts for combining those by Veithen, Gonze and Ghosez's formula", "known_error": "The error of these figures isn't known, since our tests against measurement counted no such run."}, "notes": ["A direction in square brackets is a lattice vector's.", "If spin–orbit coupling, which this response leaves out, makes the real gap narrower than r²SCAN's is without it, the electrons' response is probably larger, and if it closes or inverts the gap these values don't hold.", "The remaining notes are on the crystal's structure and ground state.", "The ground state's two gaps alone don't show whether spin–orbit coupling has inverted the bands.", "Without spin–orbit coupling, the gap in r²SCAN of a compound of Pb, Bi or Po can be far wider than the real one, as it is in PbTe and Bi₂Te₃."], "caution": "Some of these results are doubtful; see the notes after them.", "structure": {"cell": {"a": 6.379}, "sites": [["Hf", "4a", 0, 0, 0], ["Rh", "4c", 0.25, 0.25, 0.25], ["Bi", "4b", 0.5, 0.5, 0.5]], "relaxed_in": "r²SCAN", "starting_structure": "a calculated one, made by putting other elements into a structure from the Materials Project or the Crystallography Open Database and relaxing it with the learned potential PET-OMat"}, "values": {"largest_r_pm_per_V": null, "largest_n3r_pm_per_V": null, "largest_n3r_over_the_permittivity_along_the_field_pm_per_V": null}, "ground_state": {"method": "r²SCAN", "program": "dft", "energy_above_hull_meV_per_atom": 0, "magnetic_order": "none"}, "notes_on_the_results": {"notes": ["This run failed a check, so its figures are only in these notes, as calculated, and aren't given as values. In r²SCAN the least direct gap is only 0.52 eV, under our limit of 0.7 eV, below which a response of third order depends strongly on the gap, and may not be converged.", "The electrons' response keeps r²SCAN's own gap, which is about 0.5 eV on its k-mesh, though a mesh can miss the band edges. The cell is clamped, as above its acoustic resonances, so the part that a piezoelectric strain adds is left out.", "r in pm/V, with its electrons' and its ions' parts in brackets, and x, y and z along a, b and c: r₄₁ = +13.1 (+14.6, −1.46), and symmetry gives the rest.", "The largest coefficient for any polarisation of the light and direction of the field is 15.1 pm/V, for light polarised along [111] and a field along [111]. The clamped permittivity along that field is 24.8.", "Of that coefficient, taken as positive, the electrons give +16.8 pm/V and the ions −1.68. The ions' largest part comes from the vibration at 185 cm⁻¹ (−1.76 pm/V, with its kinetic energy 79% on Rh and 13% on Bi).", "The electrons' refractive index n at low frequency is 4.296. A field E changes the refractive index n by −n³rE/2.", "The product n³r reaches 1200 pm/V, for about the same light and field as r.", "The ratio of n³r to the clamped permittivity along the field reaches 48.3 pm/V, for about the same light and field as r."]}, "run_times": {"this_property": ["r²SCAN DFPT Raman tensors and χ⁽²⁾ with their ground state (3 atoms, 5×5×5 k-mesh, 14×14×14 k-mesh for the density and further k-points of its own for the field's response): 63 s on 16 vCPUs (AMD EPYC).", "r²SCAN DFPT Γ-point phonons, permittivity and Born charges with their ground state (3 atoms, 8×8×8 k-mesh, 12×12×12 k-mesh for the density and further k-points of its own for the field's response): 44 s on 4 vCPUs (AMD EPYC).", "Together these used 20 vCPU-minutes."]}}